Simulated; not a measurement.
{"formula": "RbCd(SCN)3", "space_group": "P2_1/c", "property": "effective masses", "method": {"name": "r²SCAN without spin–orbit coupling or phonons, as the bare bands' conductivity masses, averaged over each edge's carriers at 300 K", "program": "The DFT code and BoltzTraP2 26.3.1", "known_error": "We have no test on bands as narrow as its holes', whose masses depend strongly on the functional, and whose real carriers often hop as small polarons, while in our tests the electrons' masses of 12 semiconductors were 8% off HSE06's."}, "notes": ["A carrier's mass is the harmonic mean over directions.", "The distance to the next band is the least at one k-point, among the states within 0.1 eV of the edge.", "The remaining notes are on the crystal's structure and ground state.", "The gap in r²SCAN is typically 20 to 30% too narrow, by our tests."], "values": {"electron_mass_mₑ": 2.6, "electron_masses_by_direction_mₑ": {"at 17° from c": 1.8, "at 17° from the normal to the bc plane": 2.7, "along b": 4.3}, "electron_density_of_states_mass_mₑ": 2.7, "effective_density_of_conduction_states_at_300_K_per_cm3": 1.1e+20, "conduction_bottom_at": "Γ", "distance_to_the_next_conduction_band_eV": 0.0, "hole_mass_mₑ": 5.9, "hole_masses_by_direction_mₑ": {"along b": 4.6, "at 3° from [10−1]": 6.1, "at 22° from the normal to the bc plane": 7.9}, "hole_density_of_states_mass_mₑ": 6.8, "effective_density_of_valence_states_at_300_K_per_cm3": 4.4e+20, "valence_top_at": "Γ", "distance_to_the_next_valence_band_eV": 0.0}, "structure": {"cell": {"a": 5.72, "b": 13.397, "c": 13.663, "beta": 111.79}, "sites": [["Rb", "4e", 0.0953, 0.2126, 0.2138], ["Cd", "2a", 0, 0, 0], ["Cd", "2d", 0.5, 0, 0.5], ["C", "4e", 0.0685, 0.5956, 0.0905], ["C", "4e", 0.356, 0.5536, 0.7437], ["C", "4e", 0.4914, 0.6278, 0.4918], ["N", "4e", 0.1058, 0.0567, 0.3999], ["N", "4e", 0.2651, 0.4973, 0.6742], ["N", "4e", 0.284, 0.5977, 0.46], ["S", "4e", 0.2233, 0.1729, 0.9666], ["S", "4e", 0.3063, 0.6541, 0.0785], ["S", "4e", 0.4823, 0.6313, 0.8413]], "relaxed_in": "r²SCAN", "starting_structure": "a measured one from the Crystallography Open Database"}, "ground_state": {"method": "r²SCAN", "program": "dft", "energy_above_hull_meV_per_atom": 202, "magnetic_order": "none"}, "run_times": {"this_property": ["r²SCAN single point with band energies, 5 runs (44 atoms, 12 k-points): from 28 s (bands at 22 k-points) to 4.6 min (bands at 257 k-points) on 16 vCPUs (Intel Xeon), summing to 14 min.", "BoltzTraP2, band interpolation and Boltzmann transport (44 atoms, 18 bands, 432 irreducible k-points): 5 s on 4 vCPUs (AMD EPYC).", "Together these used 3.9 vCPU-hours."]}}